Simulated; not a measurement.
{"formula": "Cu2CoFe3(PO4)6", "space_group": "R3", "property": "magnetic ground state among collinear orders", "method": {"name": "r²SCAN+U (U = 2.3 eV on Co and 2.5 eV on Fe)", "program": "dft", "known_error": "On oxides and halides with a U in our tests, it told rightly whether a magnet has a net moment or is an antiferromagnet in 158 of 184, missed measured ordered moments by 0.3 μB on average, and gave an order to 10 of 11 that really have none. Its competing phases and elements may have used any of our builds. Put on one zero, their energies agreed within 0.13 meV per atom in nine of ten, but about one magnetic run in fifty ended in another state."}, "notes": ["The moments are spins alone, and a site's is that within a sphere whose radius is about 0.4 of its atom's shortest bond.", "A label such as Cu1 counts that element's sites, in the structure's order.", "r²SCAN binds monovalent Cu in oxides too weakly against divalent Cu and the metal, by about 0.1 eV for each Cu atom in our test against measurement. So it makes Cu₂O unstable against CuO and Cu, though the real one is stable."], "caution": "Some of these results are doubtful; see the notes after them.", "structure": {"cell": {"a": 8.53, "c": 20.216}, "sites": [["Cu", "3a", 0, 0, 0.0005], ["Cu", "3a", 0, 0, 0.4992], ["Co", "3a", 0, 0, 0.1441], ["Fe", "3a", 0, 0, 0.3543], ["Fe", "3a", 0, 0, 0.6443], ["Fe", "3a", 0, 0, 0.855], ["P", "9b", 0.0003, 0.7036, 0.2488], ["P", "9b", 0.0002, 0.2978, 0.7498], ["O", "9b", 0.0099, 0.2036, 0.8117], ["O", "9b", 0.0135, 0.8092, 0.3106], ["O", "9b", -0.0094, 0.1939, 0.6879], ["O", "9b", -0.0111, 0.7957, 0.1864], ["O", "9b", 0.0127, 0.1775, 0.426], ["O", "9b", 0.0142, 0.8352, 0.9262], ["O", "9b", 0.1689, 0.6805, 0.2389], ["O", "9b", 0.1687, 0.4895, 0.7404]], "relaxed_in": "r²SCAN+U (U = 2.3 eV on Co and 2.5 eV on Fe)", "starting_structure": "a calculated one from the Materials Project"}, "values": {"magnetic_order": "ferrimagnetic", "kind_of_order_is_decided_in_this_method": false, "net_moment_μB_per_formula_unit": 1.0, "magnetisation_T": 0.027, "site_moments_μB": {"Cu1": 0.93, "Cu2": -0.93, "Co": -3.01, "Fe1": 3.95, "Fe2": 3.95, "Fe3": -3.95, "O1": -0.07, "O2": 0.07, "O3": 0.06, "O4": -0.08, "O5": -0.04, "O6": 0.04, "O7": -0.05, "O8": 0.03}, "list_of_orders": [{"order": "the ground state's order (spins opposed in all of the Co–Cu1 pairs at 2.90 Å, all of the Cu2–Fe1 pairs at 2.92 Å, all of the Cu2–Fe2 pairs at 2.93 Å, all of the Co–Fe1 pairs at 4.21 Å and all of the Fe2–Fe3 pairs at 4.23 Å)", "energy_meV_per_magnetic_atom": -71}, {"order": "Co and Fe opposed to Cu (spins opposed in all of the Co–Cu1 pairs at 2.90 Å, all of the Cu2–Fe1 pairs at 2.92 Å, all of the Cu2–Fe2 pairs at 2.93 Å, none of the Co–Fe1 pairs at 4.21 Å and none of the Fe2–Fe3 pairs at 4.23 Å)", "energy_meV_per_magnetic_atom": -67}, {"order": "spins opposed in all of the Co–Cu1 pairs at 2.90 Å, all of the Cu2–Fe1 pairs at 2.92 Å, all of the Cu2–Fe2 pairs at 2.93 Å, none of the Co–Fe1 pairs at 4.21 Å and all of the Fe2–Fe3 pairs at 4.23 Å", "energy_meV_per_magnetic_atom": -62}, {"order": "Cu and Co opposed to Fe (spins opposed in none of the Co–Cu1 pairs at 2.90 Å, all of the Cu2–Fe1 pairs at 2.92 Å, all of the Cu2–Fe2 pairs at 2.93 Å, all of the Co–Fe1 pairs at 4.21 Å and none of the Fe2–Fe3 pairs at 4.23 Å)", "energy_meV_per_magnetic_atom": -61}, {"order": "Co opposed to Cu and Fe (spins opposed in all of the Co–Cu1 pairs at 2.90 Å, none of the Cu2–Fe1 pairs at 2.92 Å, none of the Cu2–Fe2 pairs at 2.93 Å, all of the Co–Fe1 pairs at 4.21 Å and none of the Fe2–Fe3 pairs at 4.23 Å)", "energy_meV_per_magnetic_atom": -21}, {"order": "parallel spins", "energy_meV_per_magnetic_atom": 0}]}, "ground_state": {"method": "r²SCAN+U", "program": "dft", "energy_above_hull_meV_per_atom": 83}, "notes_on_the_results": {"notes": ["By their coarse meshes of k-points, the list's energies can be several meV off.", "Spins are opposed in all of the Co–Cu1 pairs at 2.90 Å and in all of the Cu2–Fe1 pairs at 2.93 Å.", "This is the lowest state found from 53 collinear starts. The list's distances and energies, per Cu or Co or Fe atom, are from rougher runs with fewer k-points, on the structure relaxed from parallel spins. With the two compared states relaxed and with the full k-points, this state lies 78 meV per Cu or Co or Fe atom below parallel spins. The list leaves out further states, from −61 up. In the list, the states at −21 and 0 are metals.", "The electrons with a U may settle in several states, and this is the lowest that a search found in this cell.", "The crystal has moments on Cu, which has no U, and in our tests on such compounds the gap in r²SCAN+U was typically a third of HSE06's."]}}